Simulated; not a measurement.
{"formula": "KAg2CuCl6", "space_group": "P1", "property": "relaxed structure and formation energy", "method": {"name": "r²SCAN+rVV10", "program": "dft", "known_error": "On compounds with a large volume per atom in our tests, it missed measured formation enthalpies by 0.06 eV per atom and volumes by 1.7% on average. Its competing phases and elements may have used any of our builds. Put on one zero, their energies agreed within 0.13 meV per atom in nine of ten, but about one magnetic run in fifty ended in another state."}, "notes": ["A learned potential took the relaxation's first steps, and DFT finished it. No distortion of lower symmetry was looked for, except any that an order of spins or orbitals brings, so the crystal may be unstable against one.", "The hull is built from a list of measured and predicted phases of these elements, in the same method. Most of those were relaxed by a learned potential and then loosely by DFT, which in a few left the potential's cell as it was.", "In our tests the cohesive energies of 22 transition metals missed by 0.4 eV per atom on average, and a compound carries its elements' errors in proportion.", "The states at the Fermi level are averaged over about 0.1 eV.", "A label such as Ag1 counts that element's sites, in the structure's order.", "The formation energy is relative to bcc K, fcc Ag, fcc Cu and Cl₂ molecules.", "Our list of phases has no other structure of this formula, so none was compared.", "r²SCAN binds monovalent Cu in halides too weakly against divalent Cu and the metal, by 0.3 to 0.5 eV for each Cu atom in our tests against measurement. So it makes the real CuCl, CuBr and CuI unstable, and halides with less Cu too stable.", "Without a U, r²SCAN+rVV10 can turn an insulating oxide or halide with moments into a metal.", "r²SCAN+rVV10 can give a metal moments that are too large, or that the real one lacks, and can choose the wrong order."], "caution": "Some of these results are doubtful; see the notes after them.", "structure": {"cell": {"a": 6.732, "b": 6.552, "c": 6.836, "alpha": 60.61, "beta": 88.46, "gamma": 69.03}, "sites": [["K", "1a", 0, 0, 0], ["Ag", "1a", 0.3084, 0.4379, 0.7802], ["Ag", "1a", 0.7992, 0.4254, 0.331], ["Cu", "1a", 0.449, 0.0895, 0.3748], ["Cl", "1a", 0.0631, 0.4813, 0.0684], ["Cl", "1a", 0.2422, 0.9252, 0.614], ["Cl", "1a", 0.4546, 0.8833, 0.1866], ["Cl", "1a", 0.5787, 0.1948, 0.6119], ["Cl", "1a", 0.6069, 0.3295, 0.096], ["Cl", "1a", 0.9623, 0.552, 0.5475]], "relaxed_in": "r²SCAN+rVV10", "before_relaxation": {"source": "a calculated one from the Alexandria database", "space_group": "P1", "cell": {"a": 6.786, "b": 6.802, "c": 6.953, "alpha": 63.86, "beta": 88.81, "gamma": 70.28}, "sites": [["K", "1a", 0, 0, 0], ["Ag", "1a", 0.2996, 0.4464, 0.8169], ["Ag", "1a", 0.7816, 0.4458, 0.3515], ["Cu", "1a", 0.4543, 0.083, 0.3999], ["Cl", "1a", 0.0662, 0.4781, 0.1139], ["Cl", "1a", 0.277, 0.8962, 0.6474], ["Cl", "1a", 0.4573, 0.8905, 0.2023], ["Cl", "1a", 0.555, 0.2306, 0.6158], ["Cl", "1a", 0.6119, 0.3094, 0.133], ["Cl", "1a", 0.9583, 0.5167, 0.6077]]}}, "values": {"formation_energy_eV_per_atom": -0.986, "energy_above_hull_meV_per_atom": 53, "cohesive_energy_eV_per_atom": 2.91, "band_gap_eV": 0.0, "states_at_fermi_level_per_eV_per_atom": 0.3, "unenhanced_sommerfeld_coefficient_mJ_per_K2_per_mol_of_atoms": 0.72, "density_g_per_cm3": 3.66, "volume_Å3_per_atom": 24.12, "magnetic_order": "ferromagnetic", "kind_of_order_is_decided_in_this_method": false, "net_moment_μB_per_formula_unit": 0.92, "dimensions_of_bonding": 3, "is_polar": true, "nearest_neighbours_Å": {"Cu–Cl": 2.23, "Ag–Cl": 2.45, "K–Cl": 3.03}, "neighbours": {"K": "8 Cl at 3.03 to 3.57 Å [1 more Cl at 4.06 Å]", "Ag1 and Ag2": "6 Cl (5 at 2.45 to 2.76 and 1 at 3.09 to 3.24 Å)", "Cu": "5 Cl (4 at 2.23 to 2.34 and 1 at 2.82 Å)", "Cl1": "2 Ag at 2.48 and 2.59 Å, 1 Cu at 2.82 Å and 2 K at 3.06 and 3.57 Å", "Cl2 and Cl3": "1 Cu at 2.23 to 2.27 Å, 2 Ag (1 at 2.67 to 2.76 and 1 at 3.09 to 3.24 Å) and 1 K at 3.03 to 3.21 Å", "Cl4 and Cl5": "1 Cu at 2.32 to 2.34 Å, 2 Ag at 2.52 to 2.63 Å and 1 K at 3.05 to 3.35 Å", "Cl6": "2 Ag at 2.45 and 2.51 Å (143° apart) and 2 K at 3.33 and 3.52 Å"}, "shortest_distances_of_other_pairs_Å": {"Ag–Cu": 3.49, "K–Ag": 3.83}, "lowest_mixture_of_other_formulas": [{"formula": "Ag3Cl4", "space_group": "P-1", "share_of_atoms": 0.35, "formation_energy_eV_per_atom": -0.66, "structure_is_by_analogy": true}, {"formula": "KAgCl3", "space_group": "R-3c", "share_of_atoms": 0.25, "formation_energy_eV_per_atom": -1.323, "structure_is_from": "the Materials Project"}, {"formula": "KCuCl3", "space_group": "P2_1/c", "share_of_atoms": 0.25, "formation_energy_eV_per_atom": -1.425, "structure_is_from": "the Materials Project"}, {"formula": "CuCl2", "space_group": "C2/m", "share_of_atoms": 0.15, "formation_energy_eV_per_atom": -0.804, "structure_is_from": "the Materials Project"}], "energy_above_that_mixture_meV_per_atom": 53}, "notes_on_the_results": {"notes": ["Another state ties with parallel spins, which are shown by convention.", "Through its 6 Cl, Ag1 shares a face with 1 Cu, and corners with 6 Ag (Ag–Cl–Ag 118 to 162°) and 2 Cu. Through its 6 Cl, Ag2 shares edges with 2 Cu, and corners with 6 Ag (Ag–Cl–Ag 118 to 162°) and 1 Cu. Through its 5 Cl, Cu shares a face with 1 Ag, edges with 2 Ag, and corners with 3 Ag. That count leaves out K.", "The magnetic order is undecided, since the lowest states are too close to rank with confidence."]}, "run_times": {"relaxation_and_ground_state": ["The learned potential PET-MAD, first guess at the structure, which DFT may not use (10 atoms): 12 s on 4 vCPUs (AMD EPYC).", "r²SCAN+rVV10 single point, 29 runs (spin-polarised): from 6 s (10 atoms, 80 k-points, light settings) to 1.9 min (20 atoms, 192 k-points) on 16 vCPUs, summing to 14 min.", "r²SCAN+rVV10 single point (10 atoms, 80 k-points, light settings): 27 s on 4 vCPUs (Intel Xeon).", "r²SCAN+rVV10 relaxation (10 atoms, 180 k-points, spin-polarised, 7 steps): 73 s on 16 vCPUs (AMD EPYC).", "r²SCAN+rVV10 single point with band energies (10 atoms, 384 k-points, bands at 484 k-points, spin-polarised): 3.1 min on 16 vCPUs (Intel Xeon).", "Together these used 5.0 vCPU-hours."]}}